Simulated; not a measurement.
{"formula": "SnB4S7", "space_group": "Pmn2_1", "property": "band gap under pressure", "method": {"name": "r²SCAN, from cells of slightly less and more volume with the shape and atoms relaxed, at 0 K", "program": "dft", "known_error": "In our tests of r²SCAN on nine mostly stiff crystals without moments, the gap's dE/d ln V was on average 1.0 eV from the measured one and its dE/dP 7 meV per GPa, though a soft crystal's error per GPa can be many times that."}, "notes": ["The slopes leave out spin–orbit coupling, which can change them.", "The remaining notes are on the crystal's structure and ground state.", "The gap in r²SCAN is typically 20 to 30% too narrow, by our tests."], "caution": "Some of these results are doubtful; see the notes after them.", "values": {"gap_slope_with_pressure_meV_per_GPa": -13.7, "gap_slope_with_log_volume_eV": 0.81, "least_direct_gap_slope_with_log_volume_eV": 0.14, "hydrostatic_bulk_modulus_GPa": 58.8}, "structure": {"cell": {"a": 13.354, "b": 5.501, "c": 5.324}, "sites": [["Sn", "2a", 0, 0.1231, 0], ["B", "4b", 0.1255, 0.6624, 0.2742], ["B", "4b", 0.2485, 0.1706, 0.2949], ["S", "2a", 0, 0.8109, 0.3895], ["S", "4b", 0.1277, 0.3321, 0.3823], ["S", "4b", 0.128, 0.7092, 0.9178], ["S", "4b", 0.2388, 0.8371, 0.4182]], "relaxed_in": "r²SCAN", "starting_structure": "a calculated one from the Alexandria database"}, "ground_state": {"method": "r²SCAN", "program": "dft", "energy_above_hull_meV_per_atom": 16, "band_gap_eV": 2.5, "band_gap_with_spin_orbit_eV": 2.45, "magnetic_order": "none"}, "notes_on_the_results": {"notes": ["With 2% less and more volume (steps of 0.02 in ln V), and the shape and atoms relaxed, the pressure changes by +1.23 and −1.13 GPa, which is a bulk modulus of 58.8 GPa. Each 1% of volume changes a by 0.38%, b by 0.29% and c by 0.33%.", "The r²SCAN gap changes by −18 meV when squeezed and by +14 meV when stretched, so dE/d ln V is 0.81 eV and dE/dP is −13.7 meV per GPa.", "The least direct gap changes by −3 meV when squeezed and by +3 meV when stretched, so its dE/d ln V is 0.14 eV and its dE/dP is −2.4 meV per GPa.", "A slope of under 1 eV in the volume is within the method's error, so even its sign is unsure."]}, "run_times": {"this_property": ["r²SCAN relaxation in a fixed cell, 6 runs (24 atoms, 100 k-points): from 13 s (1 step) to 44 s (5 steps) on 16 vCPUs (AMD EPYC), summing to 3.0 min.", "r²SCAN single point with band energies, 3 runs (24 atoms, bands at 35 k-points): from 13 s (36 k-points) to 14 s (24 k-points) on 16 vCPUs (AMD EPYC), summing to 40 s.", "Together these used 58 vCPU-minutes."]}}